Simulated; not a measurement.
{"material": "AlN with B on 4.17% of the cation sites and Y on 4.17% of the cation sites, stress-free", "series": ["AlN with 2 X on cation sites and 2 Y on cation sites, in a cell of 48 formula units, stress-free: the element X changes", "AlN with 2 B on cation sites and 2 X on cation sites, in a cell of 48 formula units, stress-free: the element X changes", "AlN with n B on cation sites and n Y on cation sites, in a cell of 48 formula units, stress-free: the number n changes"], "method": "Plane-wave PAW DFT in our DFT code, with static nuclei, in a neutral periodic cell of 48 formula units, Al44B2Y2N48. Structures were searched with the learned potential PET-MAD, which also proposed the steps, and relaxed on r²SCAN+rVV10's forces at the k-point (¼, ¼, ¼). Values in r²SCAN, PBEsol and LDA are each relaxed again in that functional, on its own lattice, and HSE06's are single points on the r²SCAN+rVV10 structures. Energies, gaps and charges are taken on four k-points that include Γ, after a search for lower electronic states, which also tries spin in the main method, and in the others if the gap is narrow. A gap is between the last filled and the first empty level there, a defect's included. The smooth cutoff is centred at 570 eV, or 510 eV in HSE06. The cell's size and c/a are free, and it keeps its hexagonal shape. The cations are in one fixed quasi-random arrangement. Coordinations are Hoppe's effective ones, with their weighted bond lengths. The dopants' and vacancies' sites aren't searched again in the reversed state, so it can differ in energy. Uniform reversal is a climbing elastic band on which the columns of atoms along c are held in step. The atoms are otherwise free. A barrier is its top over the starting state. That top wasn't tested for a second unstable direction, so a lower way may lie beside it. The polarisation is half the charge that a reversal moves along c, by Berry phases. Those phases, and the images' and the reversed state's energies, are at (¼, ¼, ¼). The steepest slope is the field along c at which the band's own path would run downhill throughout. Nothing is relaxed in a field, so it only estimates the intrinsic coercive field. Real films switch by nuclei and moving walls, at lower fields. The free path holds no atoms, and its barrier depends on the cell's size. It was searched with PET-MAD, on which its way between the saddles rests. The other methods have only the saddle that is highest in the main one.", "known_errors": ["The checks against measurements give mean differences, for r²SCAN+rVV10 unless another method is named. Our marks were set beforehand. A value's is in brackets, and changes between compositions or stresses have to be within 50% of their size, with 80% going the right way.", "The polarisation, against the remanent one of AlScN, AlBN, AlYN, AlGdN, GaScN and ZnMgO films: 7% off on 15 values (mark 10%); the changes are 37% off; 6 of 6 go the right way. This met our marks.", "The steepest slope of a uniform reversal's energy against its polarisation, in stress-free cells, against alloy films' coercive fields: 4.0 times as large on 9 values (mark 50%). This missed our marks. In clamped AlScN it's 6 times. Films switch by nuclei and moving walls.", "That slope's relative changes, against those of coercive fields: the changes are 39% off; 12 of 14 go the right way. This met our marks.", "Barriers have no measured values. Other dopants weren't checked, nor the effects of vacancies.", "VASP's r²SCAN+rVV10 differs by 1% on 6 barriers (of 228 meV per formula unit on average).", "In undoped crystals, on 24 barriers (of 409 meV per formula unit on average), the differences from the RPA are 3% for r²SCAN+rVV10, 4% for r²SCAN, 8% for PBEsol, 4% for LDA and 2% for HSE06.", "The free path is searched twice, the second time harder, and the lower sound one is kept. ", "Our DFT code warns that the Berry phases' mesh is coarse, but 2×2×4 k-points changed 7 polarisations by 0.2% at most.", "Another quasi-random arrangement of the dopants changed 12 uniform barriers by 4% on average, and 19 meV per formula unit at most."], "starting_state": {"r²SCAN+rVV10": {"a_A": 3.111, "c_A": 4.975, "c_over_a": 1.599, "mean_u": 0.3817, "least_and_most_buckling_of_a_column_A": [0.39, 0.76], "volume_per_cation_site_A3": 20.85, "by_element": {"Al": {"coordination": 4.0, "bond_A": 1.891, "bader_charge_e": 2.5}, "B": {"coordination": 3.9, "bond_A": 1.668, "bader_charge_e": 2.18}, "Y": {"coordination": 4.0, "bond_A": 2.17, "bader_charge_e": 1.96}, "N": {"coordination": 3.8, "bond_A": 1.878, "bader_charge_e": -2.46}}}, "gap_eV": {"r²SCAN+rVV10": 4.61, "HSE06": 5.41}}, "uniform_reversal": {"by the layered hexagonal structure": {"motion": "Each buckled layer flattens, and buckles the other way.", "barrier_meV_per_formula_unit": {"r²SCAN+rVV10": 262.0, "r²SCAN": 270.4, "PBEsol": 225.9, "LDA": 226.2, "HSE06": 259.7}, "polarisation_uC_per_cm2": {"r²SCAN+rVV10": 134.2, "r²SCAN": 133.9, "PBEsol": 133.0, "LDA": 135.1}, "steepest_slope_as_a_field_there_and_back_MV_per_cm": {"r²SCAN+rVV10": [32.6, 34.0], "r²SCAN": [33.2, 34.7], "PBEsol": [28.7, 29.2], "LDA": [29.3, 29.7]}, "reversed_state's_energy_meV_per_formula_unit": {"r²SCAN+rVV10": -7.0, "r²SCAN": -7.7, "PBEsol": -4.4, "LDA": -4.0}, "r²SCAN+rVV10": {"anions'_mean_travel_against_the_cations_A": 1.175, "effective_charge_of_an_anion_over_that_travel_e": -2.97, "images": {"charge_switched_uC_per_cm2": [0.0, 7.9, 18.6, 34.7, 58.4, 91.4, 134.9, 178.8, 212.0, 235.3, 251.1, 261.4, 268.3], "energy_meV_per_formula_unit": [0.0, 17.2, 61.0, 126.8, 198.6, 249.0, 262.3, 248.3, 194.5, 119.1, 51.8, 8.1, -7.0], "largest_force_left_eV_per_A": 0.05}}, "top": {"r²SCAN+rVV10": {"a_A": 3.28, "c_A": 4.25, "c_over_a": 1.295, "mean_u": 0.5005, "least_and_most_buckling_of_a_column_A": [-0.03, 0.01], "volume_per_cation_site_A3": 19.8, "by_element": {"Al": {"coordination": 4.4, "bond_A": 1.938, "bader_charge_e": 2.52}, "B": {"coordination": 3.0, "bond_A": 1.594, "bader_charge_e": 2.21}, "Y": {"coordination": 4.8, "bond_A": 2.172, "bader_charge_e": 1.95}, "N": {"coordination": 4.0, "bond_A": 1.907, "bader_charge_e": -2.48}}}, "gap_eV": {"r²SCAN+rVV10": 3.32, "HSE06": 4.04}}}}, "lowest_free_path_found": {"search": "PET-MAD relaxed 10 paths, towards 1 reversed state. The one that was kept, by its r²SCAN+rVV10 top, began as the route by the layered hexagonal structure, taken by single columns. It has 24 high summits in PET-MAD, of which r²SCAN+rVV10 refined 1.", "barrier_meV_per_formula_unit": {"r²SCAN+rVV10": 75.0, "r²SCAN": 71.3, "PBEsol": 75.7, "LDA": 79.2, "HSE06": 72.3}, "r²SCAN+rVV10": {"barrier_eV_per_cell": 3.6, "barrier_over_the_lowest_uniform_one": 0.29, "columns_at_the_top": {"under a fifth of the way": 13, "on their way": 1, "over four fifths of the way": 10}}, "top": {"r²SCAN+rVV10": {"a_A": 3.134, "c_A": 5.002, "c_over_a": 1.596, "mean_u": 0.4843, "least_and_most_buckling_of_a_column_A": [-0.82, 0.73], "volume_per_cation_site_A3": 21.28, "by_element": {"Al": {"coordination": 3.9, "bond_A": 1.886, "bader_charge_e": 2.5}, "B": {"coordination": 3.5, "bond_A": 1.593, "bader_charge_e": 2.21}, "Y": {"coordination": 4.2, "bond_A": 2.212, "bader_charge_e": 2.0}, "N": {"coordination": 3.7, "bond_A": 1.863, "bader_charge_e": -2.47}}}, "gap_eV": {"r²SCAN+rVV10": 4.1, "HSE06": 4.85}}}, "changes": {"from": "AlN, stress-free", "the barrier to uniform reversal by the layered hexagonal structure, in meV per formula unit": {"r²SCAN+rVV10": 35.8, "r²SCAN": 35.6, "PBEsol": 31.4, "LDA": 32.1, "HSE06": 36.1, "methods_agree_on_the_sign": "yes"}, "the barrier on the lowest free path found, in meV per formula unit": {"r²SCAN+rVV10": -20.0, "r²SCAN": -20.1, "PBEsol": -16.8, "LDA": -16.8, "HSE06": -19.7, "methods_agree_on_the_sign": "yes"}, "the polarisation that reverses by the layered hexagonal structure, in μC/cm²": {"r²SCAN+rVV10": -0.8, "r²SCAN": -0.8, "PBEsol": -0.8, "LDA": -0.9, "methods_agree_on_the_sign": "yes"}}, "r²SCAN+rVV10_structure_at_the_top_by_the_layered_hexagonal_structure": {"cell_A": [[9.841, 0.0, 0.0], [0.0, 11.364, 0.0], [0.0, 0.0, 8.499]], "fractional_positions": {"Al": "0.9994 0.9989 0.9686; 0.1664 0.2487 0.9686; 0.0017 0.1653 0.2211; 0.1639 0.4152 0.2146; 0.0063 0.0011 0.4718; 0.1658 0.2397 0.4720; 0.0003 0.1642 0.7192; 0.1671 0.4103 0.7270; 0.9992 0.5008 0.9650; 0.1641 0.7524 0.9665; 0.0050 0.6677 0.2220; 0.1703 0.9202 0.2146; 0.9986 0.4987 0.4754; 0.1696 0.7621 0.4739; 0.0026 0.6673 0.7189; 0.1724 0.9223 0.7256; 0.3321 0.0035 0.9694; 0.5006 0.2508 0.9750; 0.3315 0.1633 0.2130; 0.5053 0.4051 0.2181; 0.5007 0.2382 0.4642; 0.3352 0.1693 0.7274; 0.3403 0.4961 0.9710; 0.4968 0.7560 0.9625; 0.3266 0.6721 0.2153; 0.4917 0.9269 0.2149; 0.4903 0.7664 0.4779; 0.3356 0.6713 0.7263; 0.4951 0.9259 0.7265; 0.6680 0.0005 0.9680; 0.8346 0.2481 0.9676; 0.6690 0.1643 0.2208; 0.8384 0.4114 0.2193; 0.6616 0.0022 0.4728; 0.8347 0.2488 0.4728; 0.6655 0.1721 0.7194; 0.8303 0.4125 0.7212; 0.6626 0.4912 0.9662; 0.8361 0.7513 0.9605; 0.8370 0.9199 0.2246; 0.6665 0.4891 0.4740; 0.8365 0.7505 0.4802; 0.6586 0.6636 0.7198; 0.8323 0.9186 0.7164", "B": "0.3328 0.0041 0.4716; 0.5020 0.4099 0.7193", "Y": "0.3390 0.4980 0.4720; 0.6637 0.6668 0.2218", "N": "0.0027 0.0005 0.2244; 0.1679 0.2487 0.2207; 0.9983 0.1643 0.4708; 0.1509 0.4028 0.4738; 0.0016 0.9984 0.7164; 0.1665 0.2457 0.7200; 0.0007 0.1647 0.9699; 0.1654 0.4155 0.9661; 0.9995 0.5004 0.2196; 0.1650 0.7546 0.2215; 0.0048 0.6682 0.4739; 0.1920 0.9341 0.4718; 0.0007 0.5002 0.7215; 0.1664 0.7546 0.7197; 0.0010 0.6664 0.9672; 0.1630 0.9167 0.9689; 0.3290 0.0040 0.1979; 0.4989 0.2369 0.2206; 0.3334 0.1427 0.4739; 0.5168 0.3972 0.4493; 0.3335 0.0059 0.7435; 0.4994 0.2706 0.7194; 0.3341 0.1730 0.9670; 0.5018 0.4113 0.9943; 0.3302 0.5035 0.2069; 0.4779 0.7659 0.2213; 0.3315 0.6856 0.4784; 0.4743 0.9373 0.4723; 0.3601 0.4843 0.7374; 0.4985 0.7594 0.7196; 0.3317 0.6679 0.9618; 0.5035 0.9202 0.9694; 0.6671 0.9980 0.2247; 0.8361 0.2469 0.2197; 0.6697 0.1654 0.4730; 0.8350 0.4154 0.4788; 0.6643 0.0033 0.7165; 0.8351 0.2472 0.7209; 0.6669 0.1665 0.9676; 0.8342 0.4150 0.9623; 0.6733 0.4804 0.2200; 0.8521 0.7594 0.2212; 0.6615 0.6648 0.4886; 0.8331 0.9174 0.4747; 0.6405 0.4815 0.7209; 0.8331 0.7490 0.7197; 0.6642 0.6634 0.9523; 0.8330 0.9181 0.9664"}}, "run_times": ["one route's r²SCAN+rVV10 relaxations and elastic bands in our DFT code, with starts and steps from PET-MAD (96 atoms): 571 s on 8 vCPUs (Intel Xeon 6975P-C).", "a search for paths with PET-MAD, and its r²SCAN+rVV10 saddles in our DFT code, 2 runs (96 atoms): 2,856 to 7,180 s each on 16 vCPUs (AMD EPYC 9755).", "r²SCAN+rVV10 single points in our DFT code, with a search for lower electronic states and Bader charges (96 atoms): 601 s on 8 vCPUs (AMD EPYC 9755).", "the phases, bands and saddle relaxed again in r²SCAN, in our DFT code, with steps from PET-MAD (96 atoms): 324 s on 8 vCPUs (AMD EPYC 9755).", "r²SCAN single points in our DFT code, with a search for lower electronic states (96 atoms): 309 s on 8 vCPUs (AMD EPYC 9755).", "the phases, bands and saddle relaxed again in PBEsol, in our DFT code, with steps from PET-MAD (96 atoms): 288 s on 8 vCPUs (AMD EPYC 9755).", "PBEsol single points in our DFT code, with a search for lower electronic states (96 atoms): 51 s on 8 vCPUs (AMD EPYC 9755).", "the phases, bands and saddle relaxed again in LDA, in our DFT code, with steps from PET-MAD (96 atoms): 392 s on 8 vCPUs (AMD EPYC 9755).", "LDA single points in our DFT code, with a search for lower electronic states (96 atoms): 49 s on 8 vCPUs (AMD EPYC 9755).", "HSE06 single points in our DFT code, with a search for lower electronic states (96 atoms): 31 s on one H100.", "r²SCAN+rVV10 single points in our DFT code, with a search for lower electronic states and Berry phases (96 atoms): 463 s on 8 vCPUs (AMD EPYC 9755).", "r²SCAN single points in our DFT code, with a search for lower electronic states and Berry phases (96 atoms): 326 s on 8 vCPUs (AMD EPYC 9755).", "PBEsol single points in our DFT code, with a search for lower electronic states and Berry phases (96 atoms): 93 s on 8 vCPUs (AMD EPYC 9755).", "LDA single points in our DFT code, with a search for lower electronic states and Berry phases (96 atoms): 82 s on 8 vCPUs (AMD EPYC 9755)."]}